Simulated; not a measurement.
{"formula": "Ca2MgMoN4", "space_group": "Pmn2_1", "property": "large polarons", "method": {"name": "r²SCAN, by Fröhlich's model and Feynman's solution of it, from the band masses, the Born charges and the vibrations at Γ", "program": "dft", "known_error": "In our tests on six simple semiconductors and halides, the electrons' coupling lay within 20% of the value that follows from measurements in five (listed by Devreese, arXiv:cond-mat/0004497) and was half of it in CuCl (whose measured phonon we took from memory), and holes, edges of d or f bands and compounds of Pb, Bi or Po weren't tested."}, "notes": ["Masses are in electron masses, at the polar phonons' energy from each band edge, and α is the Fröhlich coupling. The model leaves out short-range forces, which can trap a carrier whatever its α.", "Here k is in the reciprocal vectors of the cell that is given.", "The remaining notes are on the crystal's structure and ground state.", "The gap in r²SCAN is typically 20 to 30% too narrow, by our tests."], "caution": "Some of these results are doubtful; see the notes after them.", "structure": {"cell": {"a": 7.074, "b": 6.424, "c": 5.386}, "sites": [["Ca", "4b", 0.2469, 0.1761, 0], ["Mg", "2a", 0, 0.3477, 0.4823], ["Mo", "2a", 0, 0.6615, 0.973], ["N", "2a", 0, 0.3949, 0.1008], ["N", "2a", 0, 0.6385, 0.635], ["N", "4b", 0.2274, 0.8066, 0.0479]], "relaxed_in": "r²SCAN", "starting_structure": "a calculated one from the Alexandria database"}, "values": {"electron_frohlich_coupling": 2.18, "electron_polaron_binding_meV": 157, "electron_polaron_mass_m_e": 3.5, "hole_frohlich_coupling": 2.54, "hole_polaron_binding_meV": 185, "hole_polaron_mass_m_e": 4.8, "mean_longitudinal_polar_phonon_meV": 70}, "ground_state": {"method": "r²SCAN", "program": "dft", "energy_above_hull_meV_per_atom": 35, "magnetic_order": "none"}, "notes_on_the_results": {"notes": ["ε∞ is 4.95 and ε₀ is 10.6, and 1/ε∞ − 1/ε₀, as a mean over directions, is 0.107. The longitudinal polar modes that screen most lie between 37 and 103 meV.", "Electrons, at a point near k = (0, 0.5, 0.17): the conductivity mass is 2.2, and α uses ⟨√m⟩² = 2.0. Summed over the polar modes, α is 2.18, and with a mean phonon of 70 meV the length √(ħ/2mω) is 5.2 Å. The polaron is bound by 157 meV, and its mass is 3.5. So heavy a carrier, with so short a length, may really be a small polaron, which this model doesn't describe. At 0.28 Å⁻¹ from this edge the band is still within 0.03 eV of it, where even the heaviest fitted mass would put it 0.10 eV away. So the band is flatter along that way than the model takes it to be, or has another valley there, and these carriers' values are rough.", "Holes, at the zone-boundary point k = (0, 0.5, 0): the conductivity mass is 2.6, and α uses ⟨√m⟩² = 2.7. Summed over the polar modes, α is 2.54, and with a mean phonon of 70 meV the length √(ħ/2mω) is 4.4 Å. The polaron is bound by 185 meV, and its mass is 4.8. With the band's anisotropy, the coupling adds to the polaron's mass, to first order, as α = 2.99 would in a round band. By direction and band, the masses run from about 1.3 to 8.9 or more, so one mass stands for them only roughly. So heavy a carrier, with so short a length, may really be a small polaron, which this model doesn't describe.", "Each band within 0.12 eV of an edge is calculated out to 0.4 Å⁻¹ from it, and interpolated smoothly between the calculated directions. The conductivity mass is from the carriers' mean squared speed in those bands, by Boltzmann's weights. Their kT is set to two fifths of the phonons' energy, so that a parabolic band's current would be carried at that energy.", "For the coupling and the range of masses, a band is taken as a parabola in each direction, which understates α and the polaron's mass where it flattens further out. Where it doesn't reach the phonons' energy, the parabola is fitted where it comes nearest to that, and is rough. In the coupling, a split-off band counts by its Boltzmann factor at 300 K, or is left out if it's over 0.04 eV away and flat in some direction. A polaron's mass is the conductivity mass times the factor that Feynman's whole solution gives for the ellipsoid that best fits its band.", "The stiffness against its softest strain is too small, or too uncertain, to tell whether the structure is mechanically stable."]}, "run_times": {"this_property": ["r²SCAN DFPT Γ-point phonons, permittivity and Born charges with their ground state (16 atoms, 72 k-points, further k-points of its own for the field's response): 46 s on 16 vCPUs (Intel Xeon).", "r²SCAN single point with band energies, 2 runs (16 atoms, 48 k-points): 21 s (bands at 106 k-points) and 27 s (bands at 56 k-points) on 16 vCPUs (Intel Xeon).", "r²SCAN single point with band energies (16 atoms, 48 k-points, bands at 1 k-point): 26 s on 4 vCPUs (Intel Xeon).", "Together these used 27 vCPU-minutes."]}}